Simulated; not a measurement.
{"formula": "Ba3MgPtO6", "space_group": "R-3c", "property": "spin–orbit splittings at the band edges", "method": {"name": "r²SCAN with spin–orbit coupling", "program": "dft", "known_error": "In our tests on 11 semiconductors with no atom heavier than tellurium, r²SCAN's split-off energies were typically 5% under the measured ones (in Carrier and Wei, arXiv:cond-mat/0403409), while its gaps are usually too narrow, and its spin splittings have had only one test against measurement (Sakano et al., arXiv:1205.3005)."}, "notes": ["The bands, and so the gap, were made self-consistent with spin–orbit coupling, with no atom moved.", "The crystal has an inversion, which with time reversal keeps every level twofold, so no band's spins are split.", "Coordinates of k are in the reciprocal axes of the conventional cell.", "The remaining notes are on the crystal's structure and ground state.", "In our tests on compounds of Rh, Ir, Pd, Pt or Au with oxygen or a halogen, the gap in r²SCAN was typically 30 to 50% narrower than HSE06's, which may itself be too wide.", "With spin–orbit coupling a gap in r²SCAN is usually too narrow, so it needn't be nearer the real one than the gap without."], "values": {"r²SCAN_gap_without_the_coupling_eV": 3.09, "r²SCAN_gap_with_the_coupling_eV": 2.98, "valence_top_at": "zone-boundary point k = (0.5, 0.5, 0)", "conduction_bottom_at": "Γ", "valence_spin_splitting_meV": 0, "valence_spin_splitting_coefficient_α_eV_Å": 0, "conduction_spin_splitting_meV": 0, "conduction_spin_splitting_coefficient_α_eV_Å": 0}, "structure": {"cell": {"a": 10.156, "c": 11.356}, "sites": [["Ba", "18e", 0.3633, 0, 0.25], ["Mg", "6a", 0, 0, 0.25], ["Pt", "6b", 0, 0, 0], ["O", "36f", 0.0172, 0.1619, 0.3836]], "relaxed_in": "r²SCAN", "starting_structure": "a guess, made by putting other elements into another crystal's structure, and relaxing or resizing it with learned potentials"}, "ground_state": {"method": "r²SCAN", "program": "dft", "energy_above_hull_meV_per_atom": 0, "magnetic_order": "none"}, "notes_on_the_results": {"notes": ["Without the coupling, the valence edge at the zone-boundary point k = (0.5, 0.5, 0) has three levels within 183 meV. With it, the second pair of levels there lies 159 meV lower than the first, and the third 386 meV lower. The closest fit to one threefold level has a split-off energy of 279 meV. That doesn't count as a value, since without the coupling another level lies only 157 meV beyond them, and may be among those pairs.", "Without the coupling, the conduction edge isn't a threefold level that lies clear of the other bands, so it gets no split-off energy."]}, "run_times": {"this_property": ["r²SCAN+SOC single point with band energies (22 atoms, 32 k-points, with a search for the band edges over many further k-points): 21 s on 16 vCPUs (AMD EPYC)."]}}